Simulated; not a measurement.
{"formula": "Sr2MnGaS5", "space_group": "P1", "property": "magnetic ground state among collinear orders", "method": {"name": "r²SCAN", "program": "dft", "known_error": "On insulators without a U in our tests, it told rightly whether a magnet has a net moment or is an antiferromagnet in 124 of 135, missed measured ordered moments by 0.4 μB on average, and gave an order to 9 of 22 that really have none. Its competing phases and elements may have used any of our builds. Put on one zero, their energies agreed within 0.13 meV per atom in nine of ten, but about one magnetic run in fifty ended in another state."}, "notes": ["The moments are spins alone, and a site's is that within a sphere whose radius is about 0.4 of its atom's shortest bond.", "A label such as Mn4 counts that element's sites, in the structure's order."], "caution": "Some of these results are doubtful; see the notes after them.", "structure": {"cell": {"a": 7.772, "b": 8.693, "c": 12.794, "alpha": 86.47, "beta": 74.02, "gamma": 77.09}, "sites": [["Sr", "1a", 0, 0, 0], ["Sr", "1a", 0.0524, 0.4945, 0.1356], ["Sr", "1a", 0.1853, 0.9628, 0.6355], ["Sr", "1a", 0.3855, 0.457, 0.5001], ["Sr", "1a", 0.4998, 0.0001, 0.0002], ["Sr", "1a", 0.5525, 0.4939, 0.1354], ["Sr", "1a", 0.6851, 0.963, 0.6355], ["Sr", "1a", 0.8857, 0.4571, 0.5], ["Mn", "1a", 0.2766, 0.3098, 0.7862], ["Mn", "1a", 0.3173, 0.1473, 0.2862], ["Mn", "1a", 0.7773, 0.3098, 0.7847], ["Mn", "1a", 0.818, 0.1473, 0.2846], ["Ga", "1a", 0.0793, 0.8579, 0.3828], ["Ga", "1a", 0.3944, 0.5993, 0.8828], ["Ga", "1a", 0.5797, 0.8578, 0.3828], ["Ga", "1a", 0.894, 0.5992, 0.8828], ["S", "1a", 0.0489, 0.7228, 0.5369], ["S", "1a", 0.1014, 0.3091, 0.6606], ["S", "1a", 0.1416, 0.148, 0.1606], ["S", "1a", 0.1913, 0.6098, 0.7763], ["S", "1a", 0.2332, 0.4205, 0.3119], ["S", "1a", 0.2962, 0.7345, 0.0369], ["S", "1a", 0.329, 0.0366, 0.8119], ["S", "1a", 0.3818, 0.8474, 0.2763], ["S", "1a", 0.3891, 0.3469, 0.9393], ["S", "1a", 0.4482, 0.1102, 0.4393], ["S", "1a", 0.5491, 0.7225, 0.5368], ["S", "1a", 0.6012, 0.3096, 0.6614], ["S", "1a", 0.6418, 0.1474, 0.1614], ["S", "1a", 0.6913, 0.6104, 0.776], ["S", "1a", 0.7331, 0.4203, 0.3117], ["S", "1a", 0.796, 0.7344, 0.0369], ["S", "1a", 0.829, 0.0368, 0.8117], ["S", "1a", 0.8822, 0.8466, 0.2761], ["S", "1a", 0.8885, 0.3465, 0.9387], ["S", "1a", 0.9474, 0.1106, 0.4387]], "relaxed_in": "r²SCAN", "starting_structure": "a calculated one from the Alexandria database"}, "values": {"magnetic_order": "antiferromagnetic", "kind_of_order_is_decided_in_this_method": true, "net_moment_μB_per_formula_unit": 0.0, "site_moments_μB": {"Mn4": [3.65, -3.65], "Mn2": [3.67, -3.67], "Mn3": [3.65, -3.65], "Mn1": [3.67, -3.67], "S18": [0.03, -0.03], "S8": [0.03, -0.03], "S14": [0.03, -0.03], "S4": [0.03, -0.03], "S12": [0.07, -0.07], "S13": [0.07, -0.07], "S9": [0.04, -0.04], "S10": [0.05, -0.05], "S15": [0.04, -0.04], "S5": [0.04, -0.04], "S17": [0.04, -0.04], "S7": [0.04, -0.04]}, "list_of_orders_from_another_structure_or_filling": [{"order": "parallel spins", "energy_meV_per_magnetic_atom": 0}, {"order": "spins opposed in none of the Mn–Mn pairs at 3.87 Å, half at 6.54 Å and none at 8.75 Å", "energy_meV_per_magnetic_atom": 2.5}, {"order": "spins opposed in none of the Mn–Mn pairs at 3.87 Å, all at 6.54 Å and none at 8.75 Å", "energy_meV_per_magnetic_atom": 6.8}, {"order": "spins opposed in none of the Mn–Mn pairs at 3.87 Å, none at 6.54 Å and all at 8.75 Å", "energy_meV_per_magnetic_atom": 7.8}, {"order": "the ground state's order (spins opposed in half of the Mn–Mn pairs at 3.87 Å, 1/4 at 6.54 Å and 1/4 at 8.75 Å)", "energy_meV_per_magnetic_atom": 14.6}, {"order": "spins opposed in all of the Mn–Mn pairs at 3.87 Å, half at 6.54 Å and half at 8.75 Å", "energy_meV_per_magnetic_atom": 31}]}, "ground_state": {"method": "r²SCAN", "program": "dft", "energy_above_hull_meV_per_atom": 53}, "notes_on_the_results": {"notes": ["By their coarse meshes of k-points, the list's energies can be several meV off.", "The runs in the list of orders had another structure, spin state or filling of the orbitals than the ground state, so their energies don't measure the coupling of its spins.", "The crystal's structure is within 0.1 Å of space group Cc.", "The crystal's relaxation began in space group Cmc2_1 with 18 atoms in the primitive cell, and didn't keep that symmetry.", "Spins are opposed in half of the Mn1–Mn3 pairs at 3.89 Å and in half of the Mn2–Mn4 pairs at 3.89 Å. The spins form (100) layers 3.7 Å apart, two up and two down.", "This is the lowest state found from eight collinear starts. The list's distances and energies, per Mn, are from rougher runs with fewer k-points, on the structure to which parallel spins first relaxed. With the two compared states relaxed and with the full k-points, this state lies 11.4 meV per Mn below parallel spins. The list leaves out further states, from +8.7 up. In the list, the states at 0, +2.5, +6.8, +7.8 and +31 are metals.", "This order ends lower than in the list, after a relaxation that strains the crystal by up to 2.1% and shifts atoms by up to 0.35 Å.", "Parallel spins gain 80 meV per Mn by a distortion that changes the crystal's symmetry, to which an opposed order led, and the comparison allows for that.", "Without a U, the gap in r²SCAN of a compound with moments on an open d shell can be several times too narrow."]}}